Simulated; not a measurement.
{"series": "The ions of TaMeClₙ, in the gas", "what_changes": "the number of Cl ligands, n", "about": "These values are gathered from the members' own records, and the series may have further members that aren't given here. A pair of members is compared in the methods that have both. The methods disagree on it if two put it in opposite orders, each by more than any stated margin, and it's otherwise too close to tell if one is within that margin. Signs are counted likewise. A percentage is null where the mean size is within the margin. Agreement between methods doesn't show that they're right.", "quantities": [{"quantity": "the vertical ionisation energy, in eV", "methods_and_checks": ["Single points in PySCF, in a triple-zeta basis with diffuse functions (quadruple zeta for CCSD(T)), on ωB97X-D3(BJ) structures, with a shared spin–orbit shift and, unless the value is vertical, zero-point energy. A member may never have been made. The check that follows covers only the members that are marked as within it. On 24 measured vertical ionisation energies of transition metals' compounds (d⁰ and d¹⁰ halides and oxides, metallocenes and two carbonyls), ωB97M-V is off by a mean of 0.22 eV (2.3%), which passes the limit of 5% that was set beforehand, as do its trends."], "members": [{"member": "TaMe", "ωB97M-V": 7.02, "PBE0-D3(BJ)": 6.71, "r²SCAN-D4": 6.61, "B2GP-PLYP-D3(BJ)": 6.89, "CCSD(T)": 7.0}, {"member": "TaMeCl", "note": "The methods disagree on the spin of TaMeCl: the doublet is lower in ωB97M-V, by up to 0.07 eV. The relaxed TaMeCl is taken as the quartet in every method.", "ωB97M-V": 7.34, "PBE0-D3(BJ)": 7.39, "r²SCAN-D4": 7.33, "B2GP-PLYP-D3(BJ)": 7.29, "CCSD(T)": 7.39}, {"member": "TaMeCl2", "note": "The methods disagree on the spin of TaMeCl2: the singlet is lower in ωB97M-V, by up to 0.02 eV. The relaxed TaMeCl2 is taken as the triplet in every method.", "ωB97M-V": 7.5, "PBE0-D3(BJ)": 7.48, "r²SCAN-D4": 7.4, "B2GP-PLYP-D3(BJ)": 7.39, "CCSD(T)": 7.47}, {"member": "TaMeCl3", "ωB97M-V": 7.38, "PBE0-D3(BJ)": 7.27, "r²SCAN-D4": 7.15, "B2GP-PLYP-D3(BJ)": 7.16, "CCSD(T)": 7.24}, {"member": "TaMeCl4", "ωB97M-V": 10.95, "PBE0-D3(BJ)": 10.6, "r²SCAN-D4": 10.37, "B2GP-PLYP-D3(BJ)": 10.82, "CCSD(T)": 10.89}], "agreement": {"margin": 0.05, "all methods": {"on_each_member's_sign": {"agree": 5, "disagree": 0}, "on_each_pair's_order": {"agree": 9, "disagree": 0, "too_close_to_tell": 1}}, "PBE0-D3(BJ) against ωB97M-V": {"on_each_member's_sign": {"agree": 5, "disagree": 0}, "on_each_pair's_order": {"agree": 9, "disagree": 0, "too_close_to_tell": 1}, "mean_difference": -0.148, "mean_absolute_difference_as_percent_of_the_mean_size": 2.1, "mean_absolute_difference_in_changes_between_members_as_percent_of_their_mean_size": 13.6}, "r²SCAN-D4 against ωB97M-V": {"on_each_member's_sign": {"agree": 5, "disagree": 0}, "on_each_pair's_order": {"agree": 9, "disagree": 0, "too_close_to_tell": 1}, "mean_difference": -0.266, "mean_absolute_difference_as_percent_of_the_mean_size": 3.3, "mean_absolute_difference_in_changes_between_members_as_percent_of_their_mean_size": 18.1}, "B2GP-PLYP-D3(BJ) against ωB97M-V": {"on_each_member's_sign": {"agree": 5, "disagree": 0}, "on_each_pair's_order": {"agree": 9, "disagree": 0, "too_close_to_tell": 1}, "mean_difference": -0.128, "mean_absolute_difference_as_percent_of_the_mean_size": 1.6, "mean_absolute_difference_in_changes_between_members_as_percent_of_their_mean_size": 4.5}, "CCSD(T) against ωB97M-V": {"on_each_member's_sign": {"agree": 5, "disagree": 0}, "on_each_pair's_order": {"agree": 9, "disagree": 0, "too_close_to_tell": 1}, "mean_difference": -0.04, "mean_absolute_difference_as_percent_of_the_mean_size": 0.7, "mean_absolute_difference_in_changes_between_members_as_percent_of_their_mean_size": 5.2}}}, {"quantity": "the adiabatic ionisation energy, in eV", "methods_and_checks": ["Single points in PySCF, in a triple-zeta basis with diffuse functions (quadruple zeta for CCSD(T)), on ωB97X-D3(BJ) structures, with a shared spin–orbit shift and, unless the value is vertical, zero-point energy. A member may never have been made. Each ion has the lowest form that any start reached. Other isomers weren't searched for, and may lie lower. The check that follows covers only the members that are marked as within it. On 23 measured adiabatic ionisation energies of transition metals' compounds (small oxides, carbonyls, Cp compounds and three monofluorides), ωB97M-V is off by a mean of 0.22 eV (2.9%), which passes the limit of 5% that was set beforehand, as do its trends."], "members": [{"member": "TaMe", "ωB97M-V": 7.0, "PBE0-D3(BJ)": 6.69, "r²SCAN-D4": 6.58, "B2GP-PLYP-D3(BJ)": 6.88, "CCSD(T)": 6.99}, {"member": "TaMeCl", "note": "The methods disagree on the spin of TaMeCl: the doublet is lower in ωB97M-V, by up to 0.07 eV. The relaxed TaMeCl is taken as the quartet in every method.", "ωB97M-V": 6.97, "PBE0-D3(BJ)": 6.98, "r²SCAN-D4": 6.92, "B2GP-PLYP-D3(BJ)": 6.93, "CCSD(T)": 7.06}, {"member": "TaMeCl2", "note": "The methods disagree on the spin of TaMeCl2: the singlet is lower in ωB97M-V, by up to 0.02 eV. The relaxed TaMeCl2 is taken as the triplet in every method.", "ωB97M-V": 7.15, "PBE0-D3(BJ)": 7.1, "r²SCAN-D4": 7.02, "B2GP-PLYP-D3(BJ)": 7.06, "CCSD(T)": 7.17}, {"member": "TaMeCl3", "ωB97M-V": 6.89, "PBE0-D3(BJ)": 6.77, "r²SCAN-D4": 6.67, "B2GP-PLYP-D3(BJ)": 6.71, "CCSD(T)": 6.81}, {"member": "TaMeCl4", "ωB97M-V": 9.13, "PBE0-D3(BJ)": 9.0, "r²SCAN-D4": 8.87, "B2GP-PLYP-D3(BJ)": 9.0, "CCSD(T)": 9.1}], "agreement": {"margin": 0.05, "all methods": {"on_each_member's_sign": {"agree": 5, "disagree": 0}, "on_each_pair's_order": {"agree": 8, "disagree": 1, "too_close_to_tell": 1}}, "PBE0-D3(BJ) against ωB97M-V": {"on_each_member's_sign": {"agree": 5, "disagree": 0}, "on_each_pair's_order": {"agree": 8, "disagree": 1, "too_close_to_tell": 1}, "mean_difference": -0.12, "mean_absolute_difference_as_percent_of_the_mean_size": 1.7, "mean_absolute_difference_in_changes_between_members_as_percent_of_their_mean_size": 15.5}, "r²SCAN-D4 against ωB97M-V": {"on_each_member's_sign": {"agree": 5, "disagree": 0}, "on_each_pair's_order": {"agree": 8, "disagree": 1, "too_close_to_tell": 1}, "mean_difference": -0.216, "mean_absolute_difference_as_percent_of_the_mean_size": 2.9, "mean_absolute_difference_in_changes_between_members_as_percent_of_their_mean_size": 18.7}, "B2GP-PLYP-D3(BJ) against ωB97M-V": {"on_each_member's_sign": {"agree": 5, "disagree": 0}, "on_each_pair's_order": {"agree": 9, "disagree": 0, "too_close_to_tell": 1}, "mean_difference": -0.112, "mean_absolute_difference_as_percent_of_the_mean_size": 1.5, "mean_absolute_difference_in_changes_between_members_as_percent_of_their_mean_size": 6.9}, "CCSD(T) against ωB97M-V": {"on_each_member's_sign": {"agree": 5, "disagree": 0}, "on_each_pair's_order": {"agree": 9, "disagree": 0, "too_close_to_tell": 1}, "mean_difference": -0.002, "mean_absolute_difference_as_percent_of_the_mean_size": 0.6, "mean_absolute_difference_in_changes_between_members_as_percent_of_their_mean_size": 8.4}}}, {"quantity": "the adiabatic electron affinity, in eV", "methods_and_checks": ["Single points in PySCF, in a triple-zeta basis with diffuse functions (quadruple zeta for CCSD(T)), on ωB97X-D3(BJ) structures, with a shared spin–orbit shift and, unless the value is vertical, zero-point energy. A member may never have been made. Each ion has the lowest form that any start reached. Other isomers weren't searched for, and may lie lower. The check that follows covers only the members that are marked as within it. On 36 measured adiabatic electron affinities of transition metals' compounds (mostly oxides and carbonyls, with only two halides), ωB97M-V is off by a mean of 0.20 eV (9.8%), which passes the limit of 12% that was set beforehand, as do its trends."], "members": [{"member": "TaMe", "ωB97M-V": 0.49, "PBE0-D3(BJ)": 0.68, "r²SCAN-D4": 0.75, "B2GP-PLYP-D3(BJ)": 0.44, "CCSD(T)": 0.63}, {"member": "TaMeCl", "note": "The methods disagree on the spin of TaMeCl: the doublet is lower in ωB97M-V, by up to 0.07 eV. The relaxed TaMeCl is taken as the quartet in every method. The methods disagree on the spin of TaMeCl⁻: the singlet is lower in r²SCAN-D4, by up to 0.05 eV. The relaxed TaMeCl⁻ is taken as the triplet in every method.", "ωB97M-V": 1.32, "PBE0-D3(BJ)": 0.99, "r²SCAN-D4": 0.89, "B2GP-PLYP-D3(BJ)": 1.23, "CCSD(T)": 1.32}, {"member": "TaMeCl2", "note": "The methods disagree on the spin of TaMeCl2: the singlet is lower in ωB97M-V, by up to 0.02 eV. The relaxed TaMeCl2 is taken as the triplet in every method. The methods disagree on the spin of TaMeCl2⁻: the quartet is lower in PBE0-D3(BJ) and r²SCAN-D4, by up to 0.12 eV. The relaxed TaMeCl2⁻ is taken as the doublet in every method.", "ωB97M-V": 1.14, "PBE0-D3(BJ)": 0.97, "r²SCAN-D4": 0.99, "B2GP-PLYP-D3(BJ)": 1.12, "CCSD(T)": 1.21}, {"member": "TaMeCl3", "note": "The singlet of TaMeCl3⁻ lies too close to its triplet to be sure of its spin.", "ωB97M-V": 1.47, "PBE0-D3(BJ)": 1.36, "r²SCAN-D4": 1.29, "B2GP-PLYP-D3(BJ)": 1.32, "CCSD(T)": 1.4}, {"member": "TaMeCl4", "ωB97M-V": 2.33, "PBE0-D3(BJ)": 2.11, "r²SCAN-D4": 1.99, "B2GP-PLYP-D3(BJ)": 2.09, "CCSD(T)": 2.21}], "agreement": {"margin": 0.05, "all methods": {"on_each_member's_sign": {"agree": 5, "disagree": 0}, "on_each_pair's_order": {"agree": 9, "disagree": 1}}, "PBE0-D3(BJ) against ωB97M-V": {"on_each_member's_sign": {"agree": 5, "disagree": 0}, "on_each_pair's_order": {"agree": 9, "disagree": 0, "too_close_to_tell": 1}, "mean_difference": -0.128, "mean_absolute_difference_as_percent_of_the_mean_size": 15.1, "mean_absolute_difference_in_changes_between_members_as_percent_of_their_mean_size": 28.7}, "r²SCAN-D4 against ωB97M-V": {"on_each_member's_sign": {"agree": 5, "disagree": 0}, "on_each_pair's_order": {"agree": 9, "disagree": 1}, "mean_difference": -0.168, "mean_absolute_difference_as_percent_of_the_mean_size": 20.1, "mean_absolute_difference_in_changes_between_members_as_percent_of_their_mean_size": 39.2}, "B2GP-PLYP-D3(BJ) against ωB97M-V": {"on_each_member's_sign": {"agree": 5, "disagree": 0}, "on_each_pair's_order": {"agree": 10, "disagree": 0}, "mean_difference": -0.11, "mean_absolute_difference_as_percent_of_the_mean_size": 8.1, "mean_absolute_difference_in_changes_between_members_as_percent_of_their_mean_size": 13.5}, "CCSD(T) against ωB97M-V": {"on_each_member's_sign": {"agree": 5, "disagree": 0}, "on_each_pair's_order": {"agree": 10, "disagree": 0}, "mean_difference": 0.004, "mean_absolute_difference_as_percent_of_the_mean_size": 5.9, "mean_absolute_difference_in_changes_between_members_as_percent_of_their_mean_size": 16.5}}}, {"quantity": "the peak of the total cross section for ionisation by electrons, in Å²", "methods_and_checks": ["The binary-encounter-Bethe (BEB) model, on PySCF's Hartree–Fock orbitals with its threshold moved to DFT's ionisation energy, or on G₀W₀'s levels from ωB97X-D3(BJ). Both have core potentials beyond Ne. On 1 measured peak cross section of a transition metal's compound, BEB on Hartree–Fock's levels is off by 0.30 Å² (2.0%), but that is too few to judge."], "members": [{"member": "TaMe", "BEB on Hartree–Fock's levels": 9.28, "BEB on G₀W₀'s levels": 11.1}, {"member": "TaMeCl", "note": "The methods disagree on the spin of TaMeCl: the doublet is lower in ωB97M-V, by up to 0.07 eV. The relaxed TaMeCl is taken as the quartet in every method.", "BEB on Hartree–Fock's levels": 11.7, "BEB on G₀W₀'s levels": 13.3}, {"member": "TaMeCl2", "note": "The methods disagree on the spin of TaMeCl2: the singlet is lower in ωB97M-V, by up to 0.02 eV. The relaxed TaMeCl2 is taken as the triplet in every method.", "BEB on Hartree–Fock's levels": 13.9, "BEB on G₀W₀'s levels": 15.7}, {"member": "TaMeCl3", "BEB on Hartree–Fock's levels": 16.1, "BEB on G₀W₀'s levels": 18.4}, {"member": "TaMeCl4", "BEB on Hartree–Fock's levels": 18.4, "BEB on G₀W₀'s levels": 21.3}], "agreement": {"BEB on G₀W₀'s levels against BEB on Hartree–Fock's levels": {"on_each_member's_sign": {"agree": 5, "disagree": 0}, "on_each_pair's_order": {"agree": 10, "disagree": 0}, "mean_difference": 2.08, "mean_absolute_difference_as_percent_of_the_mean_size": 15.0, "mean_absolute_difference_in_changes_between_members_as_percent_of_their_mean_size": 13.7}}}, {"quantity": "the mean static electronic polarisability, in Å³", "methods_and_checks": ["ωB97M-V without its VV10 term, in PySCF, with all electrons in x2c-TZVPPall and diffuse functions. The polarisability is the electronic part alone, from the dipole in small static fields. The check that follows covers only the members that are marked as within it. On 16 measured polarisabilities (of hydrides, halides, three metallocenes and OsO4), ωB97M-V is off by a mean of 0.31 Å³ (3.6%), which passes the limit of 6% that was set beforehand, as do its trends."], "members": [{"member": "TaMe", "ωB97M-V": 14.0}, {"member": "TaMeCl", "note": "The methods disagree on the spin of TaMeCl: the doublet is lower in ωB97M-V, by up to 0.07 eV. The relaxed TaMeCl is taken as the quartet in every method.", "ωB97M-V": 12.0}, {"member": "TaMeCl2", "note": "The methods disagree on the spin of TaMeCl2: the singlet is lower in ωB97M-V, by up to 0.02 eV. The relaxed TaMeCl2 is taken as the triplet in every method.", "ωB97M-V": 13.0}, {"member": "TaMeCl3", "ωB97M-V": 14.7}, {"member": "TaMeCl4", "ωB97M-V": 17.0}]}]}